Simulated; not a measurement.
{"formula": "Sr3Rh4Ga2", "space_group": "C2/m", "property": "optical response and colour of a metal", "method": {"name": "r²SCAN", "program": "dft", "known_error": "In our tests on 21 metals, its reflectance near 633 nm missed the measured one by 4 percentage points in the median, but by 19 to 28 in copper, TiN and AuAl₂, and in an earlier test by 38 in VN."}, "notes": ["The spectrum is that of independent particles, without local fields or spin–orbit coupling. The free electrons' damping isn't calculated, but taken as 0.1 eV. The transitions between bands are smeared by 0.1 eV, and their lifetimes, which would smooth peaks and dips, are left out.", "A reflectance is a flat surface's at normal incidence, and the colour is that of its mirror reflection in daylight. They and ε are means over polarisations. The film is free-standing and has that mean ε, and the sunlight is AM1.5G. The sphere is far smaller than the wavelength, and a value for a range is a mean over photon energy.", "The lowest plasmon is taken as the first energy at which ε₁ rises through zero with an ε₂ under 2, or under 5 if that zero is sharp. The strongest peak of energy loss can lie far higher. Over 8 eV ε₁ often grazes zero, so the plasmon can be many eV wide, and another zero could have counted. Its energy hasn't been tested against measurement."], "values": {"unscreened_plasma_energy_of_free_electrons_eV": 3.04, "least_unscreened_plasma_energy_over_polarisations_eV": 2.03, "polarisation_of_plasmon_and_onset": "in the direction in which the crystal conducts best", "lowest_plasmon_eV": 11.08, "interband_onset_eV": null, "reflectance_percent": {"450 nm": 51, "550 nm": 49, "633 nm": 50, "650 nm": 51}, "permittivity_at_633_nm": {"ε1": -0.62, "ε2": 14}, "interband_ε2": {"0.5 eV": 50, "0.75 eV": 29, "1 eV": 27, "1.25 eV": 22, "1.5 eV": 19, "2 eV": 14, "3 eV": 10, "5 eV": 3.6}, "plasmonic_quality_−ε1/ε2_at_633_nm": 0.04, "colour_CIELAB": {"L*": 76, "a*": 1, "b*": -2, "C*": 2}, "sunlight_absorbed_by_an_opaque_piece_percent": 46, "daylight_through_a_10_nm_film_percent": 31, "width_of_hyperbolic_range_eV": 0.0, "absorption_of_a_small_sphere_in_water_um2_per_um3": {"400 to 700 nm": 17, "700 to 1350 nm": 5.7}, "mean_interband_ε2_from_800_to_2500_nm": 27}, "structure": {"cell": {"a": 11.089, "b": 4.166, "c": 8.801, "beta": 100.73}, "sites": [["Sr", "2a", 0, 0, 0], ["Sr", "4i", 0.3729, 0, 0.6242], ["Rh", "4i", 0.083, 0, 0.6341], ["Rh", "4i", 0.257, 0, 0.9146], ["Ga", "4i", 0.3295, 0, 0.221]], "relaxed_in": "r²SCAN", "starting_structure": "a calculated one from the Alexandria database"}, "ground_state": {"method": "r²SCAN", "program": "dft", "energy_above_hull_meV_per_atom": 32, "magnetic_order": "none"}, "notes_on_the_results": {"notes": ["The free electrons' plasma energy is 3.04 eV (3.9 along b, 2.9 at 42° from c and 2.0 at 31° from a). The plasmon is given for light polarised in the direction in which the crystal conducts best. That polarisation's ε₁ first rises through zero at 6.64 eV, but with an ε₂ of 2.1 that is too damped to count as a plasmon. With such a loss a zero counts only if its width is under a fifth of its energy, and this one's width is 2.88 eV. The lowest zero that is sharp, or has little loss, is the plasmon at 11.08 eV.", "For light polarised in the direction in which the crystal conducts best, the ε₂ of the transitions between bands is already over 1 at 0.3 eV, the lowest energy that is looked at, so no onset is given. A clear window, in which it stays under 1 just above the plasmon, is looked for only where the plasmon lies under 5 eV.", "At 633 nm, by axis, ε is −6.4 + 16i along b, −2.9 + 17i at 25° from c and 7.4 + 9.8i at 15° from a. Depending on the polarisation, the reflectance runs from 36 to 59%, a contrast of 23 points.", "Between 0.5 and 5 eV, a small sphere of it in water absorbs with its most prominent peak at 4.96 eV, where its cross-section for each volume is 120 μm² per μm³ and ε is −1.9 + 3.0i for the polarisation that absorbs most. The sphere's plasmon needs ε₁ near −3.5 and a small ε₂.", "From 0.57 eV to 3.98 eV, ε₁ is negative for one polarisation and positive for another, and that is the widest of several such stretches. But to count as hyperbolic it has to be larger in size than ε₂ in both, and no such range is 0.05 eV wide. Within that stretch it comes nearest at 0.95 eV, where ε is −18 + 34i along b and 6.3 + 12i at 24° from a."]}, "run_times": {"this_property": ["r²SCAN single point with independent-particle optics (9 atoms, 384 k-points, 155 bands, k·p interpolation between the k-points): 69 s on 16 vCPUs (AMD EPYC)."]}}